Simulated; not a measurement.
{"formula": "LiErSe2", "space_group": "R-3m", "property": "quasiparticle band gap", "method": {"name": "G₀W₀ from r²SCAN, without phonons or spin–orbit coupling", "program": "our DFT code", "known_error": "In our tests on six semiconductors with 4f electrons in the core, G₀W₀ from r²SCAN missed the measured optical gap by up to 0.5 eV, either way."}, "notes": ["The 4f electrons of Er are held in the core, so this is the gap between the other bands, and any 4f level inside it is missed. There is no harder PAW file with that core, so every run has the usual one for Er.", "Excitons absorb light below this gap: by some tens of meV in a covalent semiconductor, by up to several tenths of an eV in an oxide, and by 1 to 4 eV where molecular ions or separate groups, such as NO₂⁻ or VO₄³⁻, hold them.", "Our DFT code gives the quasiparticle levels, and our own scripts extrapolate them in plane waves and k-points and interpolate them onto a denser mesh of k-points.", "Coordinates of k are in the reciprocal axes of the conventional cell.", "The remaining notes are on the crystal's structure and ground state.", "Er is calculated as trivalent, with its 4f electrons held in the core, so their moment and levels are left out. Its PAW file is pslibrary's, regenerated with an added f projector that was set by agreement with VASP."], "caution": "The crystal's structure or ground state is in some doubt; see the notes after the results.", "values": {"band_gap_eV": 3.22, "gap_type": "indirect", "valence_top_at": "Γ", "conduction_bottom_at": "zone-boundary point k = (0, 0.5, 1)", "least_direct_gap_eV": 4.43, "least_direct_gap_at": "near k = (0, 0.37, 1.19)", "numerical_error_eV": 0.08, "quasiparticle_weight_at_valence_top": 0.79, "quasiparticle_weight_at_conduction_bottom": 0.8, "gap_between_the_same_states_in_r²SCAN_eV": 2.05, "gap_between_the_same_states_with_bare_exchange_eV": 8.3}, "structure": {"cell": {"a": 4.019, "c": 19.422}, "sites": [["Li", "3a", 0, 0, 0], ["Er", "3b", 0, 0, 0.5], ["Se", "6c", 0, 0, 0.2498]], "relaxed_in": "r²SCAN", "starting_structure": "a calculated one from the Materials Project"}, "ground_state": {"method": "r²SCAN", "program": "our DFT code", "energy_above_hull_meV_per_atom": 0, "band_gap_eV": 2.04, "magnetic_order_without_4f_moments": "none"}, "notes_on_the_results": {"notes": ["On 64 k-points, with the screening and the empty bands cut off at 100 eV, G₀W₀'s gap is an unconverged 2.93 eV. Extrapolating the mesh, from 32 and 64 points, changes that by +0.07 eV. Extrapolating the basis, by runs with harder PAW files and cutoffs of up to 400 eV on a coarser mesh, and by a remainder that is fitted to higher cutoffs in small cells, changes it by +0.22 eV. The numerical error is about ±0.08 eV, mostly from the k-mesh.", "The remaining notes are on the crystal's structure and ground state.", "Learned potentials relaxed some other structures of this formula and put them higher, and DFT didn't calculate them, so one may still be lower."]}, "run_times": {"this_property": ["Our DFT code, G₀W₀@r²SCAN quasiparticle energies with their ground state, 6 runs (4 atoms): from 6 s (4 k-points, 229 bands, 100 eV screening cutoff) to 38 s (4 k-points, 1,668 bands, 400 eV screening cutoff) on 4 vCPUs (Intel Xeon), summing to 89 s.", "Our DFT code, r²SCAN single point with band energies (4 atoms, 108 k-points, bands at 10 k-points): 5 s on 4 vCPUs (Intel Xeon).", "Together these used 6.3 vCPU-minutes."]}}